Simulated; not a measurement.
{"property": "adsorption energy", "adsorbate": "H2O", "adsorbate_name": "water", "adsorbate_formula": "H2O", "surface": "Ru(0001), with a quarter layer of O in hcp hollows (2×2)", "series": ["Adsorption of the hydrides of C, N, O and F on Ru(0001), with a quarter layer of O in hcp hollows (2×2), changing the element", "Adsorption of the hydrides of group 16 on Ru(0001), with a quarter layer of O in hcp hollows (2×2), changing the element", "Adsorption of water and the alcohols, ROH, on Ru(0001), with a quarter layer of O in hcp hollows (2×2), changing the group R", "Adsorption of oxidants on Ru(0001), with a quarter layer of O in hcp hollows (2×2), changing the oxidant", "Adsorption of H2O on metals with adsorbed O, changing the metal, with its usual cover of O", "Adsorption of H2O on the metals, nitrides and oxides that meet in selective deposition, changing the surface", "Adsorption of H2O on Ru(0001), changing how the surface is ended"], "definition": "The energy of the slab with one adsorbate, less those of the relaxed clean slab and the free adsorbate, so that a negative one means binding. It has no zero-point, thermal or spin–orbit term.", "method": "Plane-wave PAW DFT, with a dipole correction and Gaussian smearing of 0.2 eV, extrapolated to none. r²SCAN+rVV10 relaxed the slabs at a cutoff of 570 eV with a shifted 2×2 mesh, and their energies are single points with a shifted 3×3 mesh. rev-vdW-DF2, vdW-DF2 and RPBE each relaxed the lowest structure and its references again, with no search of its own (so a looser form may be lower in it) and with the slab scaled to its own lattice, at 510 eV (570 for vdW-DF2). The free adsorbate is in a box, at Γ with 0.01 eV of smearing. The DFT code's cutoffs are the middle of a smooth edge, and its single points have its search for lower electronic states. The slab's runs have no spin.", "slab": "The slab was cut from the bulk crystal, with 4 atomic layers. The lowest 2 are held at the bulk's places. Its cell has 64 Ru and 4 O, and one adsorbate on one side, which is 0.99 per nm².", "search": "The learned potential PET-MAD with D3 and another learned potential proposed poses from 208 starts and 24 further moves. DFT took a few steps in 10 trials, and went on to relax 2. The search was for the whole molecule, and didn't look for its reactions, whose products may lie much lower. Starts were put in contact, so a barrier may lie between the gas and a structure here.", "known_errors": "This sort of face wasn't checked against measurements. On others r²SCAN+rVV10 mostly bound small adsorbates too strongly, with mean errors of 23% for atoms, radicals and CO on bare metals, 31% for other molecules there and 41% on bare conducting compounds. Against the RPA on its own structures, on Cu, Ru, Mo and TiN, r²SCAN+rVV10 bound molecules more strongly by 0.42 eV on average (44%, in 38 cases), and atoms and radicals by 0.45 eV (12%, in 17). rev-vdW-DF2 did so by 21% and 13%. In 70 random cases, two searches that were at least as thorough as this one differed by over 0.05 eV in five (by up to 1.2 eV, or about 50%), and in a sixth only one of them found a minimum with the molecule whole. So a lower structure is missed in a few per cent or more. In 25 cases, 1.3 to 2 times the area moved the energy by 0.02 eV on average (1%), and 0.19 at most. On ten metallic faces two more held layers moved CO's and O's energies by 0.06 eV on average (2%), and by 0.13 at most.", "adsorption_energy_eV": {"r²SCAN+rVV10": -1.01, "rev-vdW-DF2": -0.85, "vdW-DF2": -0.66, "RPBE": -0.38}, "agreement": "The 4 functionals agree on the sign. They span 0.63 eV, or 62% of r²SCAN+rVV10's value.", "log10_of_the_desorption_rate_per_s": {"about": "Only an estimate, which takes the binding energy for the barrier. Its prefactor of 1e15 per second is assumed, and could be off by two or three powers of ten. Each 0.1 eV of error in the energy is about another, and r²SCAN+rVV10 mostly binds too strongly, so the true rate is probably higher, and may lie outside the range. A reaction may come first.", "150 °C": {"r²SCAN+rVV10": 3, "range_over_the_functionals": [3, 10]}, "300 °C": {"r²SCAN+rVV10": 6, "range_over_the_functionals": [6, 12]}}, "in_r²SCAN+rVV10": {"geometry": {"about": "A bond here is a distance within 0.4 Å of the sum of two covalent radii, or 0.3 Å with H.", "binding": "Its O is bonded to 1 Ru of the surface.", "bonds_to_the_surface": {"adsorbate O (which had bonds to 2 H) to surface Ru": {"ang": [2.24], "bond_index_ICOBI": [0.22]}}, "height_of_its_lowest_O_over_the_outermost_O_ang": 1.03, "its_most_changed_bonds_free_and_adsorbed_ang": {"O–H": [[0.96, 0.969], [0.96, 0.969]]}, "angles_free_and_adsorbed_deg": {"at its bonded O": [[104.4], [106.3]]}, "largest_move_in_the_slab_but_for_H_ang": {"O": 0.04}, "shortest_distance_to_its_periodic_images_ang": 9.24}, "parts_of_the_energy_eV": {"straining_the_slab": 0.04, "straining_the_adsorbate": 0.01, "joining_the_two_in_those_shapes": -1.06}, "rVV10's_term_within_the_whole_eV": -0.17, "bader_charges_e": {"net_on_the_adsorbate's_atoms": 0.08, "at_its_closest_bonds_before_and_after": {"adsorbate O (which had bonds to 2 H)": [-1.14, -1.16], "surface Ru": [-0.01, 0.14]}}, "dipole_of_the_free_adsorbate_debye": 1.84, "work_function_clean_and_covered_eV": [5.29, 4.74], "d_band_centre_of_the_clean_site_from_the_fermi_level_eV": {"Ru": -1.64}, "vibrations": {"about": "Harmonic and unscaled. The slab is fixed but for atoms bonded to the adsorbate (unless 6.5 or more times as heavy as their partner), so some modes are partly the slab's. The zero-point change is with all of it fixed. The adsorbed list has only modes with over 12% of their kinetic energy on the adsorbate. Modes against the surface are rough, and those under 100 cm⁻¹ aren't listed.", "free_per_cm": [3914, 3808, 1639], "adsorbed_per_cm": [3752, 3657, 1603, 642, 570, 313, 243, 182, 122], "change_of_zero_point_energy_on_adsorption_eV": 0.1}, "structure": {"about": "In Å, from the slab's nearest atom, with z along the outward normal.", "cell_ang": [[10.788, 0.0, 0.0], [-5.394, 9.343, 0.0], [0.0, 0.0, 24.0]], "adsorbate": ["O -0.08 0.04 2.24", "H -0.92 -0.37 2.49", "H -0.14 0.97 2.50"], "nearest_atoms_of_the_slab": ["Ru 0.00 0.00 0.00", "O -2.66 -1.55 1.22", "O 0.01 3.07 1.22", "Ru -2.70 0.08 0.05", "Ru -1.42 2.30 0.05", "Ru -1.26 -2.40 0.06", "Ru 1.45 2.29 0.06", "O 2.71 -1.56 1.19", "Ru 1.29 -2.39 0.06", "Ru 2.72 0.08 0.06"]}}, "as_the_other_functionals_relaxed_it": {"rev-vdW-DF2": {"lattice_longer_by_percent": 0.5, "bond_from_its_O_to_Ru_ang": 2.25}, "vdW-DF2": {"lattice_longer_by_percent": 3.6, "bond_from_its_O_to_Ru_ang": 2.37}, "RPBE": {"lattice_longer_by_percent": 1.4, "bond_from_its_O_to_Ru_ang": 2.36}}, "orbital_levels_from_the_vacuum_eV": {"about": "An empty level within 1.2 eV of the vacuum is left out.", "r²SCAN+rVV10": {"free_adsorbate": {"highest_filled": -7.59}}}, "runs_below": "They are those on the slab with its adsorbate, and any that ran out of memory. The references' had like inputs, and are left out with their warnings. The first steps were stopped after six on purpose, which the DFT code can call a failure.", "run_times": ["relaxations with a learned potential, and not DFT (71 atoms): 7 s on one shared H100.", "search for poses with the learned potential PET-MAD-S 1.6.0 and D3 (71 atoms): 523 s on 16 vCPUs (AMD EPYC).", "r²SCAN+rVV10 first steps from several poses in the DFT code, 3 runs (71 atoms): 325 to 744 s each on 8 vCPUs (AMD EPYC).", "r²SCAN+rVV10 relaxation (71 atoms): 280 s on 8 vCPUs (AMD EPYC).", "r²SCAN+rVV10 forces at displaced structures, for vibrations, in the DFT code (71 atoms): 1,399 s on 8 vCPUs (AMD EPYC).", "r²SCAN+rVV10 single point (71 atoms): 672 s on 8 vCPUs (AMD EPYC).", "rev-vdW-DF2 relaxation (71 atoms): 109 s on 8 vCPUs (AMD EPYC).", "rev-vdW-DF2 single point (71 atoms): 136 s on 8 vCPUs (AMD EPYC).", "vdW-DF2 relaxation (71 atoms): 259 s on 8 vCPUs (AMD EPYC).", "vdW-DF2 single point (71 atoms): 129 s on 8 vCPUs (AMD EPYC).", "RPBE relaxation (71 atoms): 131 s on 8 vCPUs (AMD EPYC).", "RPBE single point (71 atoms): 98 s on 8 vCPUs (AMD EPYC)."]}